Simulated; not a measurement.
{"formula": "TlEuPS4", "space_group": "Pnma", "property": "refractive index and optical absorption", "method": {"name": "r²SCAN+rVV10 by independent particles, moved to HSE06's gap, without excitons, local fields, phonons or spin–orbit coupling", "program": "dft"}, "notes": ["The remaining notes are on the crystal's structure and ground state.", "r²SCAN can make the volume of a compound of divalent Eu 5% too small.", "r²SCAN puts europium's filled 4f states too high, so the real gap may be much wider than r²SCAN's.", "With spin–orbit coupling a gap in r²SCAN+rVV10 is usually too narrow, so it needn't be nearer the real one than the gap without.", "r²SCAN+rVV10 can choose the wrong magnetic order, or give one to a crystal that really has none."], "caution": "Some of these results are doubtful; see the notes after them.", "values": {"refractive_index_at_589_nm": null, "onset_of_direct_absorption_at_1_per_μm_eV": null}, "structure": {"cell": {"a": 12.06, "b": 6.542, "c": 8.688}, "sites": [["Tl", "4c", 0.1013, 0.25, 0.1274], ["Eu", "4c", 0.1415, 0.25, 0.6077], ["P", "4c", 0.3475, 0.25, 0.8766], ["S", "4c", 0.4343, 0.25, 0.0787], ["S", "4c", 0.4474, 0.25, 0.6875], ["S", "8d", 0.2451, -0.0001, 0.8665]], "relaxed_in": "r²SCAN+rVV10", "starting_structure": "a calculated one from the Materials Project"}, "ground_state": {"method": "r²SCAN+rVV10", "program": "dft", "energy_above_hull_meV_per_atom": 0, "magnetic_order": "antiferromagnetic", "kind_of_order_is_decided_in_this_method": false}, "notes_on_the_results": {"notes": ["The unshifted direct gap is under 0.15 eV. The dipoles grow as one over that gap, and a shift doesn't shrink them, so the absorption near the edge can be far too high. So none of the figures in these notes is given as a value.", "Optical spectrum by independent particles, in the DFT code with r²SCAN+rVV10, without excitons, local fields, phonons or spin–orbit coupling. Every transition is moved up by 1.51 eV, which makes the least direct gap 1.61 eV, as in HSE06. That is also its band gap.", "The transition across r²SCAN+rVV10's least direct gap, at Γ, is forbidden or nearly so: its Kane energy 2|p|²/m is under 0.01 eV. No transition at that point up to 3.0 eV higher has a mean Kane energy of 1 eV.", "Averaged over polarisations, absorption reaches 1 per μm (10⁴ cm⁻¹) at 1.70 eV, which is 0.09 eV above the band gap of 1.61 eV, and 10 per μm at 1.78 eV. At 589 nm (2.10 eV) it is 9.9 per μm.", "The polarisations' onsets lie close together: their spread, from where one reaches 1 per μm to where all do, is 0.04 eV.", "Up to 9 eV, the mean ε₂ has peaks of 2.5 at 1.9 eV, 1.0 at 3.3 eV, 8.0 at 6.5 eV and 8.4 at 7.8 eV.", "With the ions held, the mean permittivity is 5.92 in the static limit, for a long-wave index of 2.43 and a birefringence of 0.100. At 589 nm the mean refractive index is 2.42 (2.33 along a, 2.50 along b and 2.44 along c), with a birefringence of 0.171. That photon's energy lies above the direct gap, so the index there is the real part of a complex one, and can change fast with the wavelength. The mean index doesn't rise from 656 nm to 486, where it is 2.52 and 2.33, so it has no Abbe number.", "Sunlight (AM1.5G) offers 25.2 mA/cm² above the band gap of 1.61 eV, of which a film 500 nm thick on a mirror, with no reflection at its front, absorbs 23.0. With only the radiative loss of a perfect absorber with that gap, the film's efficiency would be 27.7%.", "The shift exceeds the gap that it corrects, so the strength of the absorption near the edge is uncertain. In a magnet one shift for all transitions is crude, and those within an ion's own shell, which colour many such crystals, are missing. Local fields, which are strong in a molecule or a molecular ion, would lower the index most along its bonds, and can halve the birefringence. With Tl, spin–orbit coupling could lower the edge by anything from almost nothing to about 1.2 eV, depending on which states form it. If p, d or f levels of Tl form a band edge, spin–orbit coupling mixes them, which can brighten a weak or forbidden transition, though not one that parity forbids. r²SCAN+rVV10 misplaces the f levels of Eu, so the transitions from or to them are unreliable.", "The remaining notes are on the crystal's structure and ground state.", "The magnetic order is undecided, since the lowest states are too close to rank with confidence."], "on_the_method": {"known_error": "Our tests don't cover a spectrum that fails its checks."}}, "run_times": {"this_property": ["HSE06 single point with band energies (28 atoms, 18 k-points, bands at 7 k-points, spin-polarised): 2.3 min on 32 vCPUs (AMD EPYC).", "r²SCAN+rVV10 single point with independent-particle optics, 2 runs (28 atoms, 72 k-points, spin-polarised): 2.6 min (1 k-point for the optics, 83 empty bands) and 42 min (173 empty bands) on 16 vCPUs (AMD EPYC).", "Together these used 13 vCPU-hours."]}}